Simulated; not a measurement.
{"formula": "PaTcPO", "space_group": "P4/nmm", "property": "electric field gradients and quadrupole couplings", "method": {"name": "r²SCAN", "program": "dft", "known_error": "In our tests on 74 crystals, none a known magnet or with a U, 83 quadrupole couplings lay typically 10% from the measured ones, but small ones can be far off, and in four salts with nearly degenerate d orbitals Fe's Mössbauer splittings were mostly 1.6 to 3 times too large."}, "notes": ["The gradients are for atoms at rest. Vzz is the tensor's principal value of largest size. A coupling is the size of eQVzz/h, for the isotope's tabulated quadrupole moment Q (Stone, IAEA, INDC(NDS)-0833, 2021).", "Spin–orbit coupling is left out, which can move the gradients at and beside Pa. In our tests it moved some heavy elements' by next to nothing, and Bi's in Bi₂Se₃ by over half.", "The gradients are those of the magnetic state, whose order, uneven filling of the orbitals or slight distortion can give a site a gradient or an asymmetry that the structure's symmetry forbids. Where it makes a site's atoms differ, the largest is given. An NQR line leaves out the hyperfine field of that order, which would split it.", "The remaining notes are on the crystal's structure and ground state.", "Few compounds of Pa have been made, so a missing competing phase is likelier than usual.", "A partly filled 5f shell has several states in r²SCAN, and a calculation can end in one that is up to 0.1 eV per atom above the lowest, with another gap and another ranking of the magnetic orders. In our tests, r²SCAN's volumes for metals with moments on uranium, plutonium or americium ran from 6% too small to 15% too large.", "The ground state's moments on protactinium are the spins alone, without the orbital moments that spin–orbit coupling brings. The real moments on protactinium, and their order, may be quite different, and in many such metals they vanish.", "DFT can miss strong correlation in the 5f bands of protactinium, so the real states at the Fermi level may be quite different.", "r²SCAN can give a metal moments that are too large, or that the real one lacks, and can choose the wrong order."], "caution": "Some of these results are doubtful; see the notes after them.", "values": {"sites": {"Pa": {"Vzz_1e21_V_per_m2": null}, "Tc": {"Vzz_1e21_V_per_m2": 8.24, "asymmetry": 0.0, "isotope": "99Tc", "quadrupole_coupling_size_MHz": 25.7, "highest_NQR_line_MHz": 4.28}, "P": {"Vzz_1e21_V_per_m2": -1.37, "asymmetry": 0.0}, "O": {"Vzz_1e21_V_per_m2": -0.55, "asymmetry": 0.0, "Vzz_axis": "along c", "isotope": "17O", "quadrupole_coupling_size_MHz": 0.34, "highest_NQR_line_MHz": 0.102}}}, "structure": {"origin_choice": 2, "cell": {"a": 4.027, "c": 7.571}, "sites": [["Pa", "2c", 0.25, 0.25, 0.3326], ["Tc", "2a", 0.75, 0.25, 0], ["P", "2c", 0.25, 0.25, 0.8425], ["O", "2b", 0.75, 0.25, 0.5]], "relaxed_in": "r²SCAN", "starting_structure": "a calculated one from the Alexandria database"}, "ground_state": {"method": "r²SCAN", "program": "dft", "energy_above_hull_meV_per_atom": 10, "magnetic_order": "ferromagnetic"}, "notes_on_the_results": {"notes": ["In 10²¹ V/m², Vzz comes out as −0.9 (asymmetry 0.00) at Pa. That isn't given as a value, since the f shell may be partly filled, and this calculation can't be relied on for which of its orbitals are filled.", "By Löwdin's projections, O's p orbital along the axis of Vzz holds 1.61 electrons, and the two across it 1.59 each on average. These counts move charge from anions to cations, so they compare only between sites with like neighbours, and to about 0.03 electron. In our tests an imbalance of under 0.2 electron followed the gradient poorly.", "At Tc and P, a coarser mesh of k-points may change the gradient by up to a quarter, or by 0.04 × 10²¹ V/m² where it is small.", "The remaining notes are on the crystal's structure and ground state.", "Spin–orbit coupling takes the ground state's density of states at the Fermi level from 0.40 to 0.50 per eV per atom."]}, "run_times": {"this_property": ["r²SCAN single point with electric field gradients, 2 runs (8 atoms, spin-polarised): 24 s (1,452 k-points) and 48 s (3,150 k-points) on 16 vCPUs (AMD EPYC).", "r²SCAN single point (8 atoms, 784 k-points, spin-polarised): 47 s on 4 vCPUs (AMD EPYC).", "Together these used 22 vCPU-minutes."]}}